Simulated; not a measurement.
{"formula": "ZnNb2Se4", "space_group": "C2/m", "property": "Bader charges", "method": {"name": "r²SCAN, with Bader's analysis of the density", "program": "our DFT code", "known_error": "In our tests on over 100 crystals, our DFT code's and VASP's mean charges of an element differed by 0.01 e in the median, and by about 0.3 e at most, in perchlorates, where our DFT code's match a calculation with all the electrons."}, "notes": ["Sites are numbered by element in the order of the structure's list, and are given only where an element's atoms differ by 0.05 e or more.", "A Bader charge is not an oxidation state: in a salt it's usually smaller, and in an alloy it also counts how the atoms share the space.", "Our own script averages the atoms' charges, and gives any maximum of the density on a bond between two like atoms of a non-metal or metalloid to those atoms.", "Electrons between the atoms, as in an electride, count as an atom's unless the density has a maximum there."], "structure": {"cell": {"a": 14.097, "b": 3.548, "c": 6.342, "beta": 116.94}, "sites": [["Zn", "2a", 0, 0, 0], ["Nb", "4i", 0.2539, 0, 0.3184], ["Se", "4i", 0.1037, 0, 0.4512], ["Se", "4i", 0.36, 0, 0.0235]], "relaxed_in": "r²SCAN", "starting_structure": "a calculated one from the Alexandria database"}, "values": {"mean_charges_e": {"Zn": 0.88, "Nb": 1.33, "Se": -0.89}, "charges_of_unlike_sites_e": {"Se1": -0.85, "Se2": -0.92}, "mean_basin_volumes_Å3": {"Zn": 12.1, "Nb": 14.3, "Se": 25.2}}, "ground_state": {"method": "r²SCAN", "program": "our DFT code", "energy_above_hull_meV_per_atom": 102, "magnetic_order": "none"}, "run_times": {"this_property": ["Our DFT code, r²SCAN single point with Bader charges (7 atoms, 648 k-points): 19 s on 16 vCPUs (Intel Xeon)."]}}